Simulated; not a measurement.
{"formula": "Ba2S3", "space_group": "I4_1md", "property": "Seebeck coefficient against doping and temperature", "of": {"carriers": "holes"}, "method": {"name": "Boltzmann equation at a constant relaxation time, on HSE06's bands with spin–orbit coupling, as our own script fitted them to its levels and r²SCAN's", "program": "The DFT code and BoltzTraP2 26.3.1", "known_error": "In our only tests with gaps over 1 eV in r²SCAN, on three oxides and TiCoSb, whose gaps reach 2.2 eV, it fell short of all 14 measured coefficients, typically by a third. Our checks add no k-points between the lines that a note describes, so a value can occasionally be off by several times what they show, above all where many bands cross near an edge, as in a supercell."}, "notes": ["Each mass is that of one parabolic band with as many holes and the same conductivity or Seebeck coefficient.", "While one sign of carrier conducts, the coefficient depends on how the relaxation time changes with energy, and not on its length. The second set of values has scattering in proportion to the density of states, which in doped crystals missed measurements by more, nearly always falling short, and sometimes had the wrong sign.", "The highest power factor is sought among the dopings of 10¹⁷ to 10²¹ per cm³ that give the coefficient the carriers' own sign, and leave the Fermi level within 0.5 eV of the gap.", "Doping only moves the Fermi level in the static crystal's bands, which is crude at 10²¹ per cm³. Phonon drag and polarons are left out, and whether the crystal can be so doped or so heated isn't calculated.", "The remaining notes are on the crystal's structure and ground state.", "The gap in r²SCAN+rVV10 is typically 20 to 30% too narrow, by our tests."], "caution": "Some of these results are doubtful; see the notes after them.", "structure": {"cell": {"a": 5.949, "c": 16.089}, "sites": [["Ba", "4a", 0, 0, 0], ["Ba", "4a", 0, 0, 0.4003], ["S", "4a", 0, 0, 0.1978], ["S", "8b", 0, 0.3227, 0.8376]], "relaxed_in": "r²SCAN+rVV10", "starting_structure": "a calculated one from the Materials Project"}, "values": {"net_doping_per_cm3": [1e+18, 1e+19, 1e+20, 1e+21], "seebeck_coefficient_microvolt_per_K": {"300 K": [634, 436, 238, 58], "600 K": [692, 494, 296, 102], "900 K": [726, 528, 330, 134]}, "seebeck_coefficient_with_scattering_by_density_of_states_microvolt_per_K": {"300 K": [625, 427, 228, 42], "600 K": [674, 475, 276, 75], "900 K": [701, 502, 304, 101]}, "seebeck_coefficient_by_axis_microvolt_per_K": {"a": {"300 K": [634, 436, 238, 58], "600 K": [692, 494, 295, 102], "900 K": [726, 527, 329, 132]}, "c": {"300 K": [631, 432, 234, 54], "600 K": [700, 501, 304, 130], "900 K": [776, 578, 382, 211]}}, "conductivity_over_relaxation_time_1e18_per_ohm_m_s": {"300 K": [0.022, 0.22, 2.2, 18], "600 K": [0.019, 0.19, 1.9, 16], "900 K": [0.016, 0.16, 1.5, 13]}, "conductivity_over_relaxation_time_by_axis_1e18_per_ohm_m_s": {"a": {"300 K": [0.032, 0.32, 3.2, 27], "600 K": [0.028, 0.28, 2.8, 24], "900 K": [0.023, 0.23, 2.3, 19]}, "c": {"300 K": [0.00088, 0.0088, 0.087, 0.69], "600 K": [0.00076, 0.0076, 0.075, 0.65], "900 K": [0.0007, 0.007, 0.07, 0.66]}}, "fermi_level_below_the_valence_band_top_eV": {"300 K": [-0.14, -0.08, -0.01, 0.11], "600 K": [-0.32, -0.2, -0.08, 0.09], "900 K": [-0.52, -0.34, -0.16, 0.06]}, "conductivity_mass_in_electron_masses": {"300 K": [1.3, 1.3, 1.3, 1.5], "600 K": [1.5, 1.5, 1.5, 1.8], "900 K": [1.8, 1.8, 1.8, 2.2]}, "seebeck_mass_in_electron_masses": {"300 K": [3.0, 3.0, 2.8, 2.0], "600 K": [2.3, 2.3, 2.3, 1.8], "900 K": [2.0, 2.0, 2.0, 1.7]}, "highest_power_factor_over_relaxation_time_1e10_W_per_m_K2_s": {"300 K": 14, "600 K": 22, "900 K": 26}, "doping_at_that_power_factor_per_cm3": {"300 K": 2e+20, "600 K": 4e+20, "900 K": 5e+20}, "seebeck_coefficient_at_that_power_factor_microvolt_per_K": {"300 K": 173, "600 K": 181, "900 K": 188}, "gap_of_these_bands_eV": 2.57}, "ground_state": {"method": "r²SCAN+rVV10", "program": "dft", "energy_above_hull_meV_per_atom": 39, "magnetic_order": "none"}, "notes_on_the_results": {"notes": ["The bands are r²SCAN's, corrected by a fit to HSE06's own levels at 37 k-points. Near the edges the fit misses a point that is left out of it by about 1 meV, on average.", "The bands have a gap of 2.57 eV, against a gap of 1.84 eV in r²SCAN with spin–orbit coupling.", "Within 0.3 eV of their top, the valence bands have maxima at the zone-boundary point k = (0.5, 0, 0.5) (2 valleys), at Γ (one valley, 0.29 eV lower) and at the zone-boundary point k = (0, 0, 1) (one valley, with one spin, 0.29 eV lower). Here k is in the reciprocal axes of the conventional cell. Valleys with a barrier of under 15 meV between them count as one. Where the coupling parts the spins, a valley that is named for a point may lie beside it. Where two bands cross, the interpolation can make the crossing look like a valley.", "The sums count the calculated bands' states within 1.2 eV of the band edges, with BoltzTraP2's limit on the Fermi function's argument (fd._FD_XMAX) set to 60. For the second set, our script finds the mean squared velocity at each energy in bins of 0.005 meV, on up to eight randomly shifted k-meshes.", "BoltzTraP2 interpolated the bands from 448 k-points that symmetry leaves distinct, and misses further points near the edges by about 1 meV. The crystal's lattice planes lie up to 8.0 Å apart, so each k-point near a band edge was put on a line of 12 across the zone, at right angles to those planes. As a check, the sums were repeated with lines of half as many, and with a Fourier series that is smoother from one line to the next, each time with other random shifts. That changes the given tables of Seebeck coefficients and conductivities by 2% or less, with a coefficient's size taken as at least 86 μV/K and at most 500.", "The values without an axis are for grains of all orientations side by side. It can conduct under 5% as well along c as it does at best, so the coefficient there is of little use."]}, "run_times": {"this_property": ["r²SCAN single point, 2 runs (10 atoms): 10 s (32 k-points) and 14 s (147 k-points) on 4 vCPUs (AMD EPYC).", "r²SCAN single point with band energies, 3 runs (10 atoms, 32 k-points): from 14 s (bands at 10 k-points) to 24 s (bands at 40 k-points) on 4 vCPUs (AMD EPYC), summing to 61 s.", "r²SCAN+SOC single point with band energies, 5 runs (10 atoms, 32 k-points): from 15 s (bands at 20 k-points) to 75 s (bands at 123 k-points) on 16 vCPUs, summing to 4.3 min.", "r²SCAN+SOC single point with band energies (10 atoms, 32 k-points, bands at 6 k-points): 32 s on 4 vCPUs (AMD EPYC).", "Gaussian-process model of a hybrid's correction to the bands, 3 runs: 4 to 5 s each on 4 vCPUs (AMD EPYC), summing to 13 s.", "HSE06+SOC single point with band energies, 2 runs (10 atoms, 3×3×3 k-mesh, light settings): 4.2 min (bands at 13 k-points) and 5.2 min (bands at 18 k-points) on 16 vCPUs (AMD EPYC).", "BoltzTraP2, band interpolation and Boltzmann transport, 3 runs (10 atoms, 20 bands): from 19 s to 20 s (both of those: 448 irreducible k-points) on 4 vCPUs (AMD EPYC), summing to 59 s.", "BoltzTraP2, band interpolation and search for valleys (10 atoms, 20 bands, 331 irreducible k-points): 3 s on 4 vCPUs (AMD EPYC).", "Together these used 3.9 vCPU-hours."]}}